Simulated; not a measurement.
{"formula": "Cu5ZnGe", "space_group": "Cmmm", "property": "optical response and colour of a metal", "method": {"name": "r²SCAN", "program": "dft", "known_error": "In our tests on 21 metals, its reflectance near 633 nm missed the measured one by 4 percentage points in the median, but by 19 to 28 in copper, TiN and AuAl₂, and in an earlier test by 38 in VN."}, "notes": ["The spectrum is that of independent particles, without local fields or spin–orbit coupling. The free electrons' damping isn't calculated, but taken as 0.1 eV. The transitions between bands are smeared by 0.1 eV, and their lifetimes, which would smooth peaks and dips, are left out.", "A reflectance is a flat surface's at normal incidence, and the colour is that of its mirror reflection in daylight. They and ε are means over polarisations. The film is free-standing and has that mean ε, and the sunlight is AM1.5G. The sphere is far smaller than the wavelength, and a value for a range is a mean over photon energy.", "r²SCAN puts the filled d bands of Cu too high, so any transitions from them begin too low, in a true metal by some tenths of an eV.", "The lowest plasmon is taken as the first energy at which ε₁ rises through zero with an ε₂ under 2, or under 5 if that zero is sharp. The strongest peak of energy loss can lie far higher. Over 8 eV ε₁ often grazes zero, so the plasmon can be many eV wide, and another zero could have counted. Its energy hasn't been tested against measurement."], "values": {"unscreened_plasma_energy_of_free_electrons_eV": 6.58, "least_unscreened_plasma_energy_over_polarisations_eV": 6.08, "polarisation_of_plasmon_and_onset": "along b", "lowest_plasmon_eV": 13.5, "interband_onset_eV": null, "reflectance_percent": {"450 nm": 53, "550 nm": 66, "633 nm": 77, "650 nm": 78}, "permittivity_at_633_nm": {"ε1": -15, "ε2": 11}, "interband_ε2": {"0.5 eV": 73, "0.75 eV": 60, "1 eV": 44, "1.25 eV": 25, "1.5 eV": 19, "2 eV": 9.8, "3 eV": 9.6, "5 eV": 6.6}, "plasmonic_quality_−ε1/ε2_at_633_nm": 1.4, "colour_CIELAB": {"L*": 85, "a*": 5, "b*": 12, "C*": 13}, "sunlight_absorbed_by_an_opaque_piece_percent": 26, "daylight_through_a_10_nm_film_percent": 36, "width_of_hyperbolic_range_eV": 0.0, "absorption_of_a_small_sphere_in_water_um2_per_um3": {"400 to 700 nm": 23, "700 to 1350 nm": 2.6}, "mean_interband_ε2_from_800_to_2500_nm": 43}, "structure": {"cell": {"a": 4.927, "b": 7.466, "c": 5.031}, "sites": [["Cu", "2a", 0, 0, 0], ["Cu", "8m", 0.25, 0.25, 0.2546], ["Zn", "2d", 0, 0, 0.5], ["Ge", "2b", 0.5, 0, 0]], "relaxed_in": "r²SCAN", "starting_structure": "a calculated one from the Alexandria database"}, "ground_state": {"method": "r²SCAN", "program": "dft", "energy_above_hull_meV_per_atom": 98, "magnetic_order": "none"}, "notes_on_the_results": {"notes": ["The free electrons' plasma energy is 6.58 eV (6.1 along a, 7.4 along b and 6.2 along c). The plasmon is given for light polarised along b, where the crystal conducts best. With the transitions between bands, the lowest plasmon lies at 13.50 eV, where that polarisation's ε₁ rises through zero and ε₂, with the free electrons' part, is 1.2.", "For light polarised along b, the ε₂ of the transitions between bands is already over 1 at 0.3 eV, the lowest energy that is looked at, so no onset is given. A clear window, in which it stays under 1 just above the plasmon, is looked for only where the plasmon lies under 5 eV.", "At 633 nm, depending on the polarisation, it reflects 77% along a, 81% along b and 72% along c, a contrast of 9 points.", "The absorption of a small sphere of it in water has no strong, clear peak between 0.5 and 5 eV, but rises to 81 μm² per μm³ by 5 eV. The sphere's plasmon needs ε₁ near −3.5 and a small ε₂."]}, "run_times": {"this_property": ["r²SCAN single point with independent-particle optics (7 atoms, 576 k-points, 288-point k-mesh for the optics, 92 bands, k·p interpolation between the k-points): 85 s on 4 vCPUs (Intel Xeon)."]}}